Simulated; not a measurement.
{"formula": "InRuO4", "space_group": "P2_1/c", "property": "orbital make-up of the electronic states", "method": {"name": "r²SCAN, with Löwdin's projections of the states", "program": "our DFT code", "known_error": "In our tests on 61 crystals, our DFT code and VASP agreed within 0.05 eV on a centre and 1 point on a share nine times in ten, but another choice of orbitals often changes a share by 10 to 60% of itself, and typically moves a centre by 0.1 eV, or by 0.3 for an early metal's d and 0.7 for a metal's p."}, "notes": ["Our DFT code projects the states on free atoms' orbitals, made orthogonal by Löwdin's method, and our own script averages over energy, so counts and shares are approximate.", "A shell's centre is the mean energy of the middle 80% of its filled states, over all its element's atoms, and its marks are the means around their 10% and 90% points. Its count includes its share of the bonds, so a formally empty shell has one too.", "What a shell has below the lowest energy that is counted, as in the 2s bands of N, O and F, is left out, so its count can be short.", "Energies are from the valence-band top, and states are counted down to −12 eV, or −17 for In 5s. A shell may have gaps between its marks, so its centre is a mean and needn't be a level. Weight in a distant band can pull a mark far out, and the centre too.", "The shares of the highest filled and the lowest empty state are means over any states that are degenerate with them. Those within 0.3 eV can differ, since a flatter band nearby can outweigh that state.", "The rest of the states lies in shells that aren't named, such as most elements' outer s, or in no orbital, as between the atoms. Most metals' empty p shells aren't projected on, so their neighbours' counts and shares take in part of that weight.", "These states are calculated without spin–orbit coupling, which would split In 5p.", "The remaining notes are on the crystal's structure and ground state.", "r²SCAN can choose the wrong magnetic order, or give one to a crystal that really has none."], "caution": "The crystal's structure or ground state is in some doubt; see the notes after the results.", "structure": {"cell": {"a": 5.678, "b": 4.74, "c": 5.579, "beta": 110.56}, "sites": [["In", "2a", 0, 0, 0], ["Ru", "2d", 0.5, 0, 0.5], ["O", "4e", 0.1721, 0.1656, 0.377], ["O", "4e", 0.3704, 0.7123, 0.679]], "relaxed_in": "r²SCAN", "starting_structure": "a calculated one from the Alexandria database"}, "values": {"filled_shells": {"In 5s": {"electrons_per_atom": 0.5, "centre_eV": -5.56, "lower_mark_eV": -7.2, "upper_mark_eV": -2.3}, "In 5p": {"electrons_per_atom": 0.6, "centre_eV": -4.07, "lower_mark_eV": -6.5, "upper_mark_eV": -1.6}, "Ru 4d": {"electrons_per_atom": 5.5, "centre_eV": -4.2, "lower_mark_eV": -6.8, "upper_mark_eV": -0.6}, "O 2p": {"electrons_per_atom": 4.8, "centre_eV": -3.2, "lower_mark_eV": -6.2, "upper_mark_eV": -1.0}}, "shares_within_0.3_eV_of_the_valence_band_top_percent": {"O 2p": 63, "Ru 4d": 35, "In 5p": 1, "the rest": 2}, "shares_within_0.3_eV_of_the_conduction_band_bottom_percent": {"Ru 4d": 68, "O 2p": 23, "In 5s": 5, "In 5p": 2, "the rest": 2}, "shares_of_the_highest_filled_state_percent": {"O 2p": 66, "Ru 4d": 32, "the rest": 1}, "shares_of_the_lowest_empty_state_percent": {"Ru 4d": 69, "O 2p": 24, "In 5s": 4, "In 5p": 2, "the rest": 1}}, "ground_state": {"method": "r²SCAN", "program": "our DFT code", "energy_above_hull_meV_per_atom": 5, "magnetic_order": "antiferromagnetic"}, "notes_on_the_results": {"notes": ["The remaining notes are on the crystal's structure and ground state.", "Without a U, the gap in r²SCAN of a compound with moments on an open d shell can be several times too narrow.", "The ground state leaves out spin–orbit coupling, which is strong on Ru, and can change or remove the moments, and with them the order and any gap."]}, "run_times": {"this_property": ["Our DFT code, r²SCAN single point with density of states (24 atoms, 108 k-points, 720-point k-mesh for the density of states, spin-polarised): 1.7 min on 16 vCPUs (AMD EPYC)."]}}